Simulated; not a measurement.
{"series": "Core levels after a step on several surfaces: first WF₆ dissociates at its bond to F; then the fragment gives F to the face; and in this step the fragment gives F to the face", "what_changes": "the surface", "about": "These values are gathered from the members' own records, and the series may have further members that aren't given here. A pair of members is compared in the methods that have both. The methods disagree on it if two put it in opposite orders, each by more than any stated margin, and it's otherwise too close to tell if one is within that margin. Signs are counted likewise. A percentage is null where the mean size is within the margin. Agreement between methods doesn't show that they're right.", "quantities": [{"quantity": "W 4f7/2 binding energy from the Fermi level, in eV", "methods_and_checks": ["Plane-wave PAW DFT in VASP 6.6.1, as the difference of total energies with and without a core hole, corrected on a surface for the hole's periodic images. Each functional takes the same structure, which r²SCAN+rVV10 in our DFT code relaxed, mostly from a learned potential's proposal. Each element's binding energies are tied to one measured line, so the functionals' agreement on their size shows little, and it's their changes between members that test them. The runs have a frozen core, and on our test molecules r²SCAN's 2p shifts of Al, Si, P and S were on average 6 to 7% larger than all-electron PySCF's, by up to 0.6 eV, and some metals' were off by as large a share or more. A small shift whose initial- and final-state parts nearly cancel can be off by a larger one. A member with unlike atoms of an element gives the sort that its note names. Unless the quantity names an element, that atom can be of another element from one member to the next, as the one that binds comes first. Outside metals each face has its own zero, its vacuum level, so a change of binding energy between faces includes that of their potentials, and spectra wouldn't show it as it stands. Members can differ in their site and coverage, and their own records have the known errors."], "members": [{"member": "bare Mo(110)", "note": "4f7/2 of W in F3W, bonded to 3 F, and to 2 Mo of the surface; its sort is unchecked against measurements", "r²SCAN": 31.97, "RPBE": 31.93, "PBEsol": 31.93}, {"member": "bare Ru(0001)", "note": "4f7/2 of W in F3W, bonded to 3 F, and to 2 Ru of the surface; its sort is unchecked against measurements", "r²SCAN": 32.55, "RPBE": 32.46, "PBEsol": 32.45}, {"member": "bare W(110)", "note": "4f7/2 of W in F3W, bonded to 3 F, and to 2 W of the surface; its sort is unchecked against measurements", "r²SCAN": 31.97, "RPBE": 31.92, "PBEsol": 31.92}], "agreement": {"margin": 0.1, "all methods": {"on_each_member's_sign": {"agree": 3, "disagree": 0}, "on_each_pair's_order": {"agree": 2, "disagree": 0, "too_close_to_tell": 1}}, "RPBE against r²SCAN": {"on_each_member's_sign": {"agree": 3, "disagree": 0}, "on_each_pair's_order": {"agree": 2, "disagree": 0, "too_close_to_tell": 1}, "mean_difference": -0.06, "mean_absolute_difference_as_percent_of_the_mean_size": 0.2, "mean_absolute_difference_in_changes_between_members_as_percent_of_their_mean_size": 8.6}, "PBEsol against r²SCAN": {"on_each_member's_sign": {"agree": 3, "disagree": 0}, "on_each_pair's_order": {"agree": 2, "disagree": 0, "too_close_to_tell": 1}, "mean_difference": -0.0633, "mean_absolute_difference_as_percent_of_the_mean_size": 0.2, "mean_absolute_difference_in_changes_between_members_as_percent_of_their_mean_size": 10.3}}}, {"quantity": "F 1s binding energy from the Fermi level, in eV", "methods_and_checks": ["Plane-wave PAW DFT in VASP 6.6.1, as the difference of total energies with and without a core hole, corrected on a surface for the hole's periodic images. Each functional takes the same structure, which r²SCAN+rVV10 in our DFT code relaxed, mostly from a learned potential's proposal. Each element's binding energies are tied to one measured line, so the functionals' agreement on their size shows little, and it's their changes between members that test them. The runs have a frozen core, and on our test molecules r²SCAN's 2p shifts of Al, Si, P and S were on average 6 to 7% larger than all-electron PySCF's, by up to 0.6 eV, and some metals' were off by as large a share or more. A small shift whose initial- and final-state parts nearly cancel can be off by a larger one. A member with unlike atoms of an element gives the sort that its note names. Unless the quantity names an element, that atom can be of another element from one member to the next, as the one that binds comes first. Outside metals each face has its own zero, its vacuum level, so a change of binding energy between faces includes that of their potentials, and spectra wouldn't show it as it stands. Members can differ in their site and coverage, and their own records have the known errors."], "members": [{"member": "bare Mo(110)", "note": "1s of F, bonded to 3 Mo of the surface; its sort is unchecked against measurements", "r²SCAN": 684.6, "RPBE": 684.54, "PBEsol": 684.67}, {"member": "bare Ru(0001)", "note": "1s of F, bonded to 3 Ru of the surface; its sort is unchecked against measurements", "r²SCAN": 683.15, "RPBE": 683.19, "PBEsol": 683.31}, {"member": "bare W(110)", "note": "1s of F, bonded to 2 W of the surface; its sort is unchecked against measurements", "r²SCAN": 684.42, "RPBE": 684.42, "PBEsol": 684.53}], "agreement": {"margin": 0.1, "all methods": {"on_each_member's_sign": {"agree": 3, "disagree": 0}, "on_each_pair's_order": {"agree": 3, "disagree": 0}}, "RPBE against r²SCAN": {"on_each_member's_sign": {"agree": 3, "disagree": 0}, "on_each_pair's_order": {"agree": 3, "disagree": 0}, "mean_difference": -0.00667, "mean_absolute_difference_as_percent_of_the_mean_size": 0.0, "mean_absolute_difference_in_changes_between_members_as_percent_of_their_mean_size": 6.9}, "PBEsol against r²SCAN": {"on_each_member's_sign": {"agree": 3, "disagree": 0}, "on_each_pair's_order": {"agree": 3, "disagree": 0}, "mean_difference": 0.113, "mean_absolute_difference_as_percent_of_the_mean_size": 0.0, "mean_absolute_difference_in_changes_between_members_as_percent_of_their_mean_size": 6.2}}}, {"quantity": "shift from the substrate's own line, of a surface atom that the species has changed, in eV", "methods_and_checks": ["Plane-wave PAW DFT in VASP 6.6.1, as the difference of total energies with and without a core hole, corrected on a surface for the hole's periodic images. Each functional takes the same structure, which r²SCAN+rVV10 in our DFT code relaxed, mostly from a learned potential's proposal. Each element's binding energies are tied to one measured line, so the functionals' agreement on their size shows little, and it's their changes between members that test them. The runs have a frozen core, and on our test molecules r²SCAN's 2p shifts of Al, Si, P and S were on average 6 to 7% larger than all-electron PySCF's, by up to 0.6 eV, and some metals' were off by as large a share or more. A small shift whose initial- and final-state parts nearly cancel can be off by a larger one. A member with unlike atoms of an element gives the sort that its note names. Unless the quantity names an element, that atom can be of another element from one member to the next, as the one that binds comes first. Outside metals each face has its own zero, its vacuum level, so a change of binding energy between faces includes that of their potentials, and spectra wouldn't show it as it stands. Members can differ in their site and coverage, and their own records have the known errors."], "members": [{"member": "bare Mo(110)", "note": "3d5/2 of surface Mo bonded to 10 Mo, and to 2 F of the species; its sort is unchecked against measurements", "r²SCAN": 0.09, "RPBE": 0.07, "PBEsol": 0.09}, {"member": "bare Ru(0001)", "note": "3d5/2 of surface Ru bonded to 9 Ru, and to F of the species; its sort is unchecked against measurements", "r²SCAN": -0.25, "RPBE": -0.24, "PBEsol": -0.21}, {"member": "bare W(110)", "note": "4f7/2 of surface W bonded to 10 W, and to F of the species; its sort is unchecked against measurements", "r²SCAN": 0.02, "RPBE": 0.02, "PBEsol": 0.04}], "agreement": {"margin": 0.1, "all methods": {"on_each_member's_sign": {"agree": 1, "disagree": 0, "too_close_to_tell": 2}, "on_each_pair's_order": {"agree": 2, "disagree": 0, "too_close_to_tell": 1}}, "RPBE against r²SCAN": {"on_each_member's_sign": {"agree": 1, "disagree": 0, "too_close_to_tell": 2}, "on_each_pair's_order": {"agree": 2, "disagree": 0, "too_close_to_tell": 1}, "mean_difference": -0.00333, "mean_absolute_difference_as_percent_of_the_mean_size": 8.3, "mean_absolute_difference_in_changes_between_members_as_percent_of_their_mean_size": 8.8}, "PBEsol against r²SCAN": {"on_each_member's_sign": {"agree": 1, "disagree": 0, "too_close_to_tell": 2}, "on_each_pair's_order": {"agree": 2, "disagree": 0, "too_close_to_tell": 1}, "mean_difference": 0.02, "mean_absolute_difference_as_percent_of_the_mean_size": 16.7, "mean_absolute_difference_in_changes_between_members_as_percent_of_their_mean_size": 11.8}}}]}